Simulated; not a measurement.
{"formula": "Ag3Cd2RuO6", "space_group": "C2/m", "property": "band gap", "method": {"name": "HSE06, without phonons or spin–orbit coupling", "program": "dft", "known_error": "In our one test on a magnet of a 4d or 5d metal HSE06's gap was about 2 eV wider than the measured one, and in 44 magnetic insulators of 3d metals it missed by 0.7 eV on average."}, "notes": ["Whether the gap is direct is judged in the zone of the magnetic cell, which is twice as large as the crystal's primitive cell and folds its bands.", "The remaining notes are on the crystal's structure and ground state.", "A non-collinear magnetic order, of which none was calculated, may be lower.", "r²SCAN can choose the wrong magnetic order, or give one to a crystal that really has none."], "caution": "The crystal's structure or ground state is in some doubt; see the notes after the results.", "structure": {"cell": {"a": 5.681, "b": 9.861, "c": 6.569, "beta": 107.57}, "sites": [["Ag", "2a", 0, 0, 0], ["Ag", "4g", 0, 0.3504, 0], ["Cd", "4h", 0, 0.1666, 0.5], ["Ru", "2d", 0, 0.5, 0.5], ["O", "4i", 0.151, 0, 0.3285], ["O", "8j", 0.084, 0.3553, 0.3292]], "relaxed_in": "r²SCAN", "starting_structure": "a calculated one from the Alexandria database"}, "values": {"band_gap_eV": 1.67, "gap_type": "indirect, but nearly direct", "least_direct_gap_eV": 1.69}, "ground_state": {"method": "r²SCAN", "program": "dft", "energy_above_hull_meV_per_atom": 0, "band_gap_eV": 0.71, "magnetic_order": "antiferromagnetic"}, "notes_on_the_results": {"notes": ["The remaining notes are on the crystal's structure and ground state.", "The ground state leaves out spin–orbit coupling, which is strong on Ru, and can change or remove the moments, and with them the order and any gap."]}, "run_times": {"this_property": ["HSE06 single point with band energies (24 atoms, 30 k-points, bands at 7 k-points, spin-polarised): 1.9 min on 16 vCPUs (Intel Xeon)."]}}